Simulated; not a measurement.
{"formula": "Ba2RhPdZn6", "space_group": "Fm-3m", "property": "Bader charges", "method": {"name": "r²SCAN, with Bader's analysis of the density", "program": "our DFT code", "known_error": "In our tests on over 100 crystals, our DFT code's and VASP's mean charges of an element differed by 0.01 e in the median, and by about 0.3 e at most, in perchlorates, where our DFT code's match a calculation with all the electrons."}, "notes": ["A Bader charge is not an oxidation state: in a salt it's usually smaller, and in an alloy it also counts how the atoms share the space.", "Our own script averages the atoms' charges, and gives any maximum of the density on a bond between two like atoms of a non-metal or metalloid to those atoms.", "Electrons between the atoms, as in an electride, count as an atom's unless the density has a maximum there."], "values": {"mean_charges_e": {"Ba": 1.27, "Rh": -1.11, "Pd": -1.08, "Zn": -0.06}, "mean_basin_volumes_Å3": {"Ba": 28.1, "Rh": 23.4, "Pd": 23.5, "Zn": 21.4}}, "structure": {"cell": {"a": 9.751}, "sites": [["Ba", "8c", 0.25, 0.25, 0.25], ["Rh", "4a", 0, 0, 0], ["Pd", "4b", 0.5, 0.5, 0.5], ["Zn", "24e", 0.2482, 0, 0]], "relaxed_in": "r²SCAN", "starting_structure": "a calculated one from the Alexandria database"}, "ground_state": {"method": "r²SCAN", "program": "our DFT code", "energy_above_hull_meV_per_atom": 38, "magnetic_order": "none"}, "run_times": {"this_property": ["Our DFT code, r²SCAN single point with Bader charges (10 atoms, 7×7×7 k-mesh): 17 s on 4 vCPUs (AMD EPYC)."]}}